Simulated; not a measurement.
{"series": "Wurtzites with 2 Mg on cation sites and 2 Hf on cation sites, in a cell of 48 formula units, stress-free", "what_changes": "the host", "about": "These values are gathered from the members' own records, and the series may have further members that aren't given here. A pair of members is compared in the methods that have both. The methods disagree on it if two put it in opposite orders, each by more than any stated margin, and it's otherwise too close to tell if one is within that margin. Signs are counted likewise. A percentage is null where the mean size is within the margin. Agreement between methods doesn't show that they're right.", "quantities": [{"quantity": "the rock salt phase's energy over the wurtzite phase's, in meV per formula unit", "methods_and_checks": ["DFT, from structures that the learned potential PET-MAD proposed. Each semilocal functional has its own relaxations, and any other method is a single point on those of r²SCAN+rVV10. Rock salt's cations are always quasi-random. The nearest checks against measurements follow, for r²SCAN+rVV10. The dopant's share past which rock salt is lower than wurtzite, against where it first appears in films: 33% off on 4 values (mark 25%). This missed our marks. It's 49% against 35 to 40% in AlScN, 37% against 58% in ZnMgO, and 19% against 30% in AlCrN."], "members": [{"member": "AlN", "r²SCAN+rVV10": 266.4, "r²SCAN": 308.7, "PBEsol": 178.0, "LDA": 163.2, "HSE06": 259.6}, {"member": "GaN", "r²SCAN+rVV10": 758.6, "r²SCAN": 814.2, "PBEsol": 728.1, "LDA": 742.7, "HSE06": 820.3}, {"member": "Al0.75Sc0.25N", "r²SCAN+rVV10": 118.8, "r²SCAN": 164.2, "PBEsol": 43.1, "LDA": 21.7, "HSE06": 124.7}, {"member": "Al0.67Sc0.33N", "r²SCAN+rVV10": 63.7, "r²SCAN": 109.9, "PBEsol": -3.4, "LDA": -26.9, "HSE06": 74.7}], "agreement": {"margin": 2.0, "all methods": {"on_each_member's_sign": {"agree": 3, "disagree": 1}, "on_each_pair's_order": {"agree": 6, "disagree": 0}}, "r²SCAN against r²SCAN+rVV10": {"on_each_member's_sign": {"agree": 4, "disagree": 0}, "on_each_pair's_order": {"agree": 6, "disagree": 0}, "mean_difference": 47.4, "mean_absolute_difference_as_percent_of_the_mean_size": 15.7, "mean_absolute_difference_in_changes_between_members_as_percent_of_their_mean_size": 1.8}, "PBEsol against r²SCAN+rVV10": {"on_each_member's_sign": {"agree": 3, "disagree": 1}, "on_each_pair's_order": {"agree": 6, "disagree": 0}, "mean_difference": -65.4, "mean_absolute_difference_as_percent_of_the_mean_size": 21.7, "mean_absolute_difference_in_changes_between_members_as_percent_of_their_mean_size": 8.2}, "LDA against r²SCAN+rVV10": {"on_each_member's_sign": {"agree": 3, "disagree": 1}, "on_each_pair's_order": {"agree": 6, "disagree": 0}, "mean_difference": -76.7, "mean_absolute_difference_as_percent_of_the_mean_size": 25.4, "mean_absolute_difference_in_changes_between_members_as_percent_of_their_mean_size": 12.0}, "HSE06 against r²SCAN+rVV10": {"on_each_member's_sign": {"agree": 4, "disagree": 0}, "on_each_pair's_order": {"agree": 6, "disagree": 0}, "mean_difference": 17.9, "mean_absolute_difference_as_percent_of_the_mean_size": 7.1, "mean_absolute_difference_in_changes_between_members_as_percent_of_their_mean_size": 9.4}}}, {"quantity": "the wurtzite phase's gap, in eV", "methods_and_checks": ["DFT, from structures that the learned potential PET-MAD proposed. Each semilocal functional has its own relaxations, and any other method is a single point on those of r²SCAN+rVV10. The gap counts a defect's level. The nearest checks against measurements follow. The HSE06 gap, against AlScN, AlBN, AlYN and ZnMgO films: 12% off on 13 values (mark 10%); the changes are 39% off; 7 of 8 go the right way. This missed our marks."], "members": [{"member": "AlN", "r²SCAN+rVV10": 4.45, "r²SCAN": 4.46, "PBEsol": 3.73, "LDA": 3.92, "HSE06": 5.19}, {"member": "GaN", "r²SCAN+rVV10": 2.38, "r²SCAN": 2.38, "PBEsol": 1.9, "LDA": 2.13, "HSE06": 3.25}, {"member": "Al0.75Sc0.25N", "r²SCAN+rVV10": 3.51, "r²SCAN": 3.53, "PBEsol": 3.08, "LDA": 3.06, "HSE06": 4.35}, {"member": "Al0.67Sc0.33N", "r²SCAN+rVV10": 3.43, "r²SCAN": 3.46, "PBEsol": 2.98, "LDA": 2.94, "HSE06": 4.25}], "agreement": {"margin": 0.03, "all methods": {"on_each_member's_sign": {"agree": 4, "disagree": 0}, "on_each_pair's_order": {"agree": 6, "disagree": 0}}, "r²SCAN against r²SCAN+rVV10": {"on_each_member's_sign": {"agree": 4, "disagree": 0}, "on_each_pair's_order": {"agree": 6, "disagree": 0}, "mean_difference": 0.015, "mean_absolute_difference_as_percent_of_the_mean_size": 0.4, "mean_absolute_difference_in_changes_between_members_as_percent_of_their_mean_size": 1.6}, "PBEsol against r²SCAN+rVV10": {"on_each_member's_sign": {"agree": 4, "disagree": 0}, "on_each_pair's_order": {"agree": 6, "disagree": 0}, "mean_difference": -0.52, "mean_absolute_difference_as_percent_of_the_mean_size": 15.1, "mean_absolute_difference_in_changes_between_members_as_percent_of_their_mean_size": 14.3}, "LDA against r²SCAN+rVV10": {"on_each_member's_sign": {"agree": 4, "disagree": 0}, "on_each_pair's_order": {"agree": 6, "disagree": 0}, "mean_difference": -0.43, "mean_absolute_difference_as_percent_of_the_mean_size": 12.5, "mean_absolute_difference_in_changes_between_members_as_percent_of_their_mean_size": 14.0}, "HSE06 against r²SCAN+rVV10": {"on_each_member's_sign": {"agree": 4, "disagree": 0}, "on_each_pair's_order": {"agree": 6, "disagree": 0}, "mean_difference": 0.818, "mean_absolute_difference_as_percent_of_the_mean_size": 23.7, "mean_absolute_difference_in_changes_between_members_as_percent_of_their_mean_size": 6.5}}}, {"quantity": "the barrier to uniform reversal by the layered hexagonal structure, in meV per formula unit", "methods_and_checks": ["DFT, from structures that the learned potential PET-MAD proposed. Each semilocal functional has its own relaxations, and any other method is a single point on those of r²SCAN+rVV10. A barrier is its top over the starting state, so it leaves out the larger climb from any lower structure on the way. Barriers have no measured values. The nearest checks against measurements follow, for r²SCAN+rVV10. The steepest slope of a uniform reversal's energy against its polarisation, in stress-free cells, against alloy films' coercive fields: 4.0 times as large on 9 values (mark 50%). This missed our marks. In clamped AlScN it's 6 times. Films switch by nuclei and moving walls. That slope's relative changes, against those of coercive fields: the changes are 39% off; 12 of 14 go the right way. This met our marks."], "members": [{"member": "AlN", "r²SCAN+rVV10": 188.8, "r²SCAN": 197.5, "PBEsol": 158.3, "LDA": 156.6, "HSE06": 186.3}, {"member": "GaN", "r²SCAN+rVV10": 416.8, "r²SCAN": 423.5, "PBEsol": 396.4, "LDA": 411.3, "HSE06": 418.0}, {"member": "Al0.75Sc0.25N", "r²SCAN+rVV10": 87.4, "r²SCAN": 96.4, "PBEsol": 59.4, "LDA": 53.7, "HSE06": 85.4}, {"member": "Al0.67Sc0.33N", "note": "Its own record lists a doubt. The free path reaches the same state as the route by the layered hexagonal structure over a lower top whose rows are also in step, so that band's barrier may be only an upper bound. The rest of the free path needn't be uniform, though.", "r²SCAN": 62.1, "PBEsol": 28.9, "LDA": 22.1, "HSE06": 51.9}]}, {"quantity": "the barrier on the lowest free path found, in meV per formula unit", "methods_and_checks": ["DFT, from structures that the learned potential PET-MAD proposed. Each semilocal functional has its own relaxations, and any other method is a single point on those of r²SCAN+rVV10. A barrier is its top over the starting state, so it leaves out the larger climb from any lower structure on the way. On a free path the rows of atoms needn't reverse in step, so its barrier depends on the cell's size. The main method is r²SCAN+rVV10. The other methods have only the saddle that is highest in the main one. Barriers have no measured values. The nearest checks against measurements follow, for r²SCAN+rVV10. The steepest slope of a uniform reversal's energy against its polarisation, in stress-free cells, against alloy films' coercive fields: 4.0 times as large on 9 values (mark 50%). This missed our marks. In clamped AlScN it's 6 times. Films switch by nuclei and moving walls. That slope's relative changes, against those of coercive fields: the changes are 39% off; 12 of 14 go the right way. This met our marks."], "members": [{"member": "AlN", "r²SCAN+rVV10": 87.1, "r²SCAN": 83.4, "PBEsol": 85.0, "LDA": 88.3, "HSE06": 83.9}, {"member": "GaN", "r²SCAN+rVV10": 114.4, "r²SCAN": 108.2, "PBEsol": 107.2, "LDA": 114.6, "HSE06": 104.7}, {"member": "Al0.75Sc0.25N", "note": "Its own record lists a doubt. In LDA no saddle was found near the free path's top, so it has no value there.", "r²SCAN+rVV10": 69.6, "r²SCAN": 67.0, "PBEsol": 64.6, "HSE06": 65.5}, {"member": "Al0.67Sc0.33N", "note": "Its rows are in step at its top. Its own record lists a doubt. In r²SCAN, PBEsol and LDA no saddle was found near the free path's top, so it has no value there.", "r²SCAN+rVV10": 45.2, "HSE06": 44.0}], "agreement": {"margin": 2.0, "all methods": {"on_each_member's_sign": {"agree": 4, "disagree": 0}, "on_each_pair's_order": {"agree": 6, "disagree": 0}}, "HSE06 against r²SCAN+rVV10": {"on_each_member's_sign": {"agree": 4, "disagree": 0}, "on_each_pair's_order": {"agree": 6, "disagree": 0}, "mean_difference": -4.55, "mean_absolute_difference_as_percent_of_the_mean_size": 5.8, "mean_absolute_difference_in_changes_between_members_as_percent_of_their_mean_size": 11.7}, "r²SCAN against r²SCAN+rVV10": {"on_each_member's_sign": {"agree": 3, "disagree": 0}, "on_each_pair's_order": {"agree": 3, "disagree": 0}, "mean_difference": -4.17, "mean_absolute_difference_as_percent_of_the_mean_size": 4.6, "mean_absolute_difference_in_changes_between_members_as_percent_of_their_mean_size": 8.0}, "PBEsol against r²SCAN+rVV10": {"on_each_member's_sign": {"agree": 3, "disagree": 0}, "on_each_pair's_order": {"agree": 3, "disagree": 0}, "mean_difference": -4.77, "mean_absolute_difference_as_percent_of_the_mean_size": 5.3, "mean_absolute_difference_in_changes_between_members_as_percent_of_their_mean_size": 11.4}, "LDA against r²SCAN+rVV10": {"on_each_member's_sign": {"agree": 2, "disagree": 0}, "on_each_pair's_order": {"agree": 1, "disagree": 0}, "mean_difference": 0.7, "mean_absolute_difference_as_percent_of_the_mean_size": 0.7, "mean_absolute_difference_in_changes_between_members_as_percent_of_their_mean_size": 3.7}}}, {"quantity": "the polarisation that reverses by the layered hexagonal structure, in μC/cm²", "methods_and_checks": ["DFT, from structures that the learned potential PET-MAD proposed. Each semilocal functional has its own relaxations, and any other method is a single point on those of r²SCAN+rVV10. The nearest checks against measurements follow, for r²SCAN+rVV10. The polarisation, against the remanent one of AlScN, AlBN, AlYN, AlGdN, GaScN and ZnMgO films: 7% off on 15 values (mark 10%); the changes are 37% off; 6 of 6 go the right way. This met our marks."], "members": [{"member": "AlN", "r²SCAN+rVV10": 130.5, "r²SCAN": 130.3, "PBEsol": 129.3, "LDA": 131.3}, {"member": "GaN", "r²SCAN+rVV10": 131.2, "r²SCAN": 130.6, "PBEsol": 130.8, "LDA": 133.5}, {"member": "Al0.75Sc0.25N", "r²SCAN+rVV10": 111.6, "r²SCAN": 112.3, "PBEsol": 109.8, "LDA": 110.3}, {"member": "Al0.67Sc0.33N", "r²SCAN+rVV10": 103.8, "r²SCAN": 105.3, "PBEsol": 100.4, "LDA": 98.4}], "agreement": {"margin": 0.3, "all methods": {"on_each_member's_sign": {"agree": 4, "disagree": 0}, "on_each_pair's_order": {"agree": 5, "disagree": 0, "too_close_to_tell": 1}}, "r²SCAN against r²SCAN+rVV10": {"on_each_member's_sign": {"agree": 4, "disagree": 0}, "on_each_pair's_order": {"agree": 5, "disagree": 0, "too_close_to_tell": 1}, "mean_difference": 0.35, "mean_absolute_difference_as_percent_of_the_mean_size": 0.6, "mean_absolute_difference_in_changes_between_members_as_percent_of_their_mean_size": 7.1}, "PBEsol against r²SCAN+rVV10": {"on_each_member's_sign": {"agree": 4, "disagree": 0}, "on_each_pair's_order": {"agree": 6, "disagree": 0}, "mean_difference": -1.7, "mean_absolute_difference_as_percent_of_the_mean_size": 1.4, "mean_absolute_difference_in_changes_between_members_as_percent_of_their_mean_size": 9.5}, "LDA against r²SCAN+rVV10": {"on_each_member's_sign": {"agree": 4, "disagree": 0}, "on_each_pair's_order": {"agree": 6, "disagree": 0}, "mean_difference": -0.9, "mean_absolute_difference_as_percent_of_the_mean_size": 2.1, "mean_absolute_difference_in_changes_between_members_as_percent_of_their_mean_size": 24.9}}}]}